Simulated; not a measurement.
{"formula": "PdAs", "space_group": "P6_3/mmc", "property": "plasma frequency and Fermi velocity", "method": {"name": "r²SCAN", "program": "The DFT code and BoltzTraP2 26.3.1", "known_error": "In our tests on 28 metals, its plasma frequencies missed the measured ones by 13% in the median and were mostly too high, most of all in the magnets Fe and FeSn, at 1.7 and 2.6 times the measured."}, "notes": ["BoltzTraP2 interpolated the bands from 231 irreducible k-points. The sums over the Fermi surface are at 300 K, without spin–orbit coupling. The plasma frequency is Drude's, unscreened. All electrons are taken to have one mean free path λ, which isn't calculated. Correlations that make electrons heavier are left out."], "caution": "The crystal's structure or ground state is in some doubt; see the notes after the results.", "values": {"plasma_frequency_eV": 6.8, "rms_fermi_velocity_1e5_m_per_s": 8.5, "resistivity_times_mean_free_path_1e-16_ohm_m2": 9.55, "lowest_plasma_frequency_eV": 6.4, "highest_plasma_frequency_eV": 7.53, "resistivity_times_mean_free_path_along_best_axis_1e-16_ohm_m2": 8.13, "resistivity_times_mean_free_path_along_worst_axis_1e-16_ohm_m2": 10.5}, "structure": {"cell": {"a": 3.779, "c": 5.637}, "sites": [["Pd", "2a", 0, 0, 0], ["As", "2c", "1/3", "2/3", 0.25]], "relaxed_in": "r²SCAN", "starting_structure": "a calculated one from the Alexandria database"}, "ground_state": {"method": "r²SCAN", "program": "dft", "energy_above_hull_meV_per_atom": 67, "magnetic_order": "none"}, "notes_on_the_results": {"notes": ["The plasma frequency is 6.40 eV in the ab plane and 7.53 along c, with a root mean square of 6.80. On their own k-mesh, these sums have 0.43 states per eV and atom at the Fermi level.", "The resistivity times λ is 10.5 × 10⁻¹⁶ Ω m² in the ab plane and 8.13 along c, with a harmonic mean of 9.55.", "The remaining notes are on the crystal's structure and ground state.", "Another structure of this formula, one built by analogy with a form of NiAs, in space group Cmc2_1, lies 15 meV per atom below the crystal."]}, "run_times": {"this_property": ["r²SCAN single point with band energies, 3 runs (4 atoms, 847 k-points): from 11 s (bands at 95 k-points) to 17 s (bands at 320 k-points) on 4 vCPUs (Intel Xeon), summing to 40 s.", "BoltzTraP2, band interpolation and Boltzmann transport, 2 runs (4 atoms): 9 s (4 bands, 95 irreducible k-points) and 13 s (5 bands, 231 irreducible k-points) on 4 vCPUs (AMD EPYC).", "Together these used 4.1 vCPU-minutes."]}}